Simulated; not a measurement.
{"formula": "TlPuBr5", "space_group": "C2/c", "property": "effective masses", "method": {"name": "r²SCAN+rVV10 without spin–orbit coupling or phonons, as the bare bands' conductivity masses, averaged over each edge's carriers at 300 K", "program": "The DFT code and BoltzTraP2 26.3.1", "known_error": "We have no test on magnets or on bands as narrow as its electrons', whose masses depend strongly on the functional, and whose real carriers often hop as small polarons."}, "notes": ["A carrier's mass is the harmonic mean over directions.", "The distance to the next band is the least at one k-point, among the states within 0.1 eV of the edge.", "A density-of-states mass is that of one band with both spins which would hold as many carriers.", "The moments are held in their order, which a real crystal may have lost at 300 K. Another order, even of nearly the same energy, can halve or double a heavy mass.", "Values are capped at 50 mₑ. A heavier mass is only rough, and the interpolation's noise can make it far too light.", "In reality an actinide's 5f bands are much changed by spin–orbit coupling and by correlation, which are left out, so the figures for any edge that is made of them are only a rough guide.", "Coordinates of k are in the reciprocal axes of the conventional cell.", "The remaining notes are on the crystal's structure and ground state.", "A partly filled 5f shell has several states in r²SCAN, and a calculation can end in one that is up to 0.1 eV per atom above the lowest, with another gap and another ranking of the magnetic orders.", "r²SCAN puts the filled 5f levels of plutonium too high and the empty ones too low, so the real gap may be much wider than r²SCAN's, as it was by 1.5 to 2 eV in our tests of three dioxides.", "r²SCAN+rVV10 can choose the wrong magnetic order, or give one to a crystal that really has none."], "caution": "Some of these results are doubtful; see the notes after them.", "structure": {"cell": {"a": 12.192, "b": 7.502, "c": 11.461, "beta": 114.38}, "sites": [["Tl", "4e", 0, 0.4962, 0.25], ["Pu", "4a", 0, 0, 0], ["Br", "4e", 0, 0.039, 0.25], ["Br", "8f", 0.1179, 0.3168, 1.0332], ["Br", "8f", 0.2059, 0.1819, 0.6241]], "relaxed_in": "r²SCAN+rVV10", "starting_structure": "a calculated one from the Alexandria database"}, "values": {"electron_mass_mₑ": 21, "electron_masses_by_direction_mₑ": {"at 8° from c": 11, "along b": 23, "at 8° from the normal to the bc plane": "over 50"}, "electron_density_of_states_mass_mₑ": 10, "effective_density_of_conduction_states_at_300_K_per_cm3": 8.3e+20, "conduction_bottom_at": "zone-boundary point k = (0.5, 0.5, 0)", "distance_to_the_next_conduction_band_of_its_spin_eV": 0.0, "distance_to_the_conduction_bottom_of_the_other_spin_eV": 1.21, "hole_mass_mₑ": 2.2, "hole_masses_by_direction_mₑ": {"at 7° from the normal to the ab plane": 1.5, "along b": 2.5, "at 7° from a": 3.2}, "hole_density_of_states_mass_mₑ": 1.4, "effective_density_of_valence_states_at_300_K_per_cm3": 4e+19, "valence_top_at": "Γ", "distance_to_the_next_valence_band_of_its_spin_eV": 0.0, "distance_to_the_valence_top_of_the_other_spin_eV": 0.22}, "ground_state": {"method": "r²SCAN+rVV10", "program": "dft", "energy_above_hull_meV_per_atom": 63, "magnetic_order": "ferromagnetic"}, "notes_on_the_results": {"notes": ["Electrons, whose edge lies at the zone-boundary point k = (0.5, 0.5, 0): 10.9 mₑ at 8° from c, 22.8 along b and 100 at 8° from the normal to the bc plane, with a harmonic mean of 20.6. Their density-of-states mass, that of one band with both spins which would hold as many carriers as all their valleys do, is 10.3 mₑ. At the edge's own wavevector, the next band of its spin lies 0.09 eV higher. Among the states within 0.1 eV of the edge, that vertical distance falls to zero. The other spin's edge lies about 1.21 eV higher.", "The gap of these bands, 0.65 eV, is well under HSE06's, 1.65, so their edges may be other states than the real ones, or have other shapes.", "The remaining notes are on the crystal's structure and ground state.", "The crystal's relaxation moved far from the starting structure.", "The ground state's moments on plutonium are the spins alone, without the orbital moments that spin–orbit coupling brings. The real moments on plutonium, and their order, may be quite different, or they may vanish."]}, "run_times": {"this_property": ["r²SCAN+rVV10 single point with band energies, 6 runs (14 atoms, 128 k-points, spin-polarised): from 99 s (bands at 39 k-points) to 5.3 min (bands at 320 k-points) on 16 vCPUs, summing to 25 min.", "BoltzTraP2, band interpolation and Boltzmann transport (14 atoms, 16 bands, 530 irreducible k-points): 28 s on 4 vCPUs (AMD EPYC).", "Together these used 6.6 vCPU-hours."]}}